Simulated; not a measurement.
{"formula": "Ti2OF5", "space_group": "P3_221", "property": "band gap and magnetic moments under pressure", "method": {"name": "r²SCAN+U (U = 1.4 eV on Ti), from cells of slightly less and more volume with the shape and atoms relaxed, at 0 K", "program": "dft", "known_error": "In our tests of r²SCAN on nine mostly stiff crystals without moments, the gap's dE/d ln V was on average 1.0 eV from the measured one and its dE/dP 7 meV per GPa, though a soft crystal's error per GPa can be many times that, and those tests say nothing of a magnet's slopes."}, "notes": ["The remaining notes are on the crystal's structure and ground state.", "In our tests on five chlorides and bromides, the gap in r²SCAN with a U was up to 1.5 eV too narrow. We have tested no fluoride, whose gap may be several eV too narrow.", "r²SCAN+U can choose the wrong magnetic order, or give one to a crystal that really has none.", "A U can give moments to a compound with one d electron that really has none, as it does the metal SrVO₃, and VO₂, whose ions really pair."], "caution": "Some of these results are doubtful; see the notes after them.", "values": {"gap_slope_with_pressure_meV_per_GPa": 112, "gap_slope_with_log_volume_eV": -1.86, "least_direct_gap_slope_with_log_volume_eV": -0.02, "log_moment_slope_with_log_volume": -0.01, "hydrostatic_bulk_modulus_GPa": 16.6}, "structure": {"cell": {"a": 5.374, "c": 13.504}, "sites": [["Ti", "6c", 0.0156, 0.3227, 0.0788], ["O", "3a", 0.867, 0, "2/3"], ["F", "3b", 0.7703, 0, "1/6"], ["F", "6c", 0.1223, 0.681, 0.5067], ["F", "6c", 0.2372, 0.6831, 0.0039]], "relaxed_in": "r²SCAN+U (U = 1.4 eV on Ti)", "starting_structure": "a guess, made by putting other elements into another crystal's structure, and relaxing or resizing it with learned potentials"}, "ground_state": {"method": "r²SCAN+U", "program": "dft", "energy_above_hull_meV_per_atom": 21, "band_gap_eV": 0.6, "magnetic_order": "ferromagnetic", "kind_of_order_is_decided_in_this_method": false}, "notes_on_the_results": {"notes": ["With 2% less and more volume (steps of 0.02 in ln V), and the shape and atoms relaxed, in the same magnetic order, the pressure changes by +0.32 and −0.34 GPa, which is a bulk modulus of 16.6 GPa. Each 1% of volume changes a by 0.50% and c by 0.00%.", "The r²SCAN+U gap changes by +36 meV when squeezed and by −39 meV when stretched, so dE/d ln V is −1.86 eV and dE/dP is 112.2 meV per GPa.", "The least direct gap changes by +1 meV when squeezed and by +1 meV when stretched, so its dE/d ln V is −0.02 eV and its dE/dP is 1.2 meV per GPa. The two sides differ, so that slope is rough.", "The integral of the spin density's size, which is 0.17 μB per atom, changes by +0.02% when squeezed and by −0.01% when stretched, so d ln m/d ln V is −0.01. The net moment doesn't change.", "Its elastic constants didn't settle whether the structure is mechanically stable, and these results are for it with its symmetry kept.", "A slope of under 1 eV in the volume is within the method's error, so even its sign is unsure.", "The remaining notes are on the crystal's structure and ground state.", "The search of magnetic orders also led to another form, with space group C2 and 13.80 Å³ per atom, which is 5 meV per atom lower.", "Another structure of this formula, one built by analogy with a form of V₂OF₅, in space group P2_1, lies 11 meV per atom below the crystal.", "The magnetic order is undecided, since the lowest states are too close to rank with confidence.", "The gap depends on the order: in r²SCAN+U and on the same k-points, another state, with opposed spins and no net moment, has no gap."]}, "run_times": {"this_property": ["r²SCAN+U relaxation in a fixed cell, 5 runs (24 atoms, 144 k-points, spin-polarised): from 29 s (2 steps) to 75 s (6 steps) on 16 vCPUs (AMD EPYC), summing to 4.4 min.", "r²SCAN+U single point with band energies, 3 runs (24 atoms, 144 k-points, spin-polarised): from 18 s (bands at 14 k-points) to 31 s (bands at 37 k-points) on 16 vCPUs (AMD EPYC), summing to 71 s.", "Together these used 90 vCPU-minutes."]}}